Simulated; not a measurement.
{"formula": "NdTe2", "space_group": "P4/nmm", "property": "an insulator's band gap by Slater's half-occupation idea, a semilocal stand-in for GW", "method": {"name": "the DFT-1/2 method, starting from the crystal as relaxed in r²SCAN+rVV10", "program": "VASP 6.6.1; Quantum ESPRESSO 7.5 for the free atoms' tabulated potentials", "run_in": "PBEsol-1/2", "in_general": "Ferreira, Marques and Teles's method (2008) adds to PBEsol the change in an atom's potential on losing half an electron, cut off to give the widest gap. It is self-consistent, without spin–orbit coupling. Against Tran and Blaha's measured gaps (2017), ours average 0.3 eV too wide for 32 semiconductors (at worst 1.0), and too narrow for five wide-gap oxides (0.5), seven wide-gap halides (1.0), and copper(I) oxide and halides (0.9). Quantum ESPRESSO's atomic code gives that change in the potential, and VASP the levels. Our own scripts trim the change, add it to the PAW data, choose the shells and radii, and find the band edges.", "caveats": ["Its base functional and its rule for d shells were kept here partly because the alternatives overshot measured gaps further, and this crystal may have been among those compared.", "Our PAW files hold the 4f electrons of Nd in the core, as those of a trivalent ion, so its 4f moments and levels are left out unless a method treats that shell by name."]}, "values": {"band_gap_in_PBEsol-1/2_in_eV": 0, "excess_of_the_least_direct_gap_over_the_band_gap_in_PBEsol-1/2_in_eV": null}, "structure": {"origin_choice": 2, "cell": {"a": 4.498, "c": 9.087}, "sites": [["Nd", "2c", 0.25, 0.25, 0.2711], ["Te", "2a", 0.75, 0.25, 0], ["Te", "2c", 0.25, 0.25, 0.6305]], "relaxed_in": "r²SCAN+rVV10", "starting_structure": "a calculated one from the Materials Project"}, "notes_on_the_results": {"notes": ["Band gap in PBEsol-1/2, by VASP, on the structure that r²SCAN+rVV10 gave: none, so it is a metal.", "In plain PBEsol, the valence top's projection on the atoms' orbitals is 52% Te p and 48% Nd d. Half an electron was taken from Nd 5d. A quarter of an electron was taken from Te 5p, since its atoms are bonded to corrected atoms and share the hole with them.", "The radii were scanned on a coarser k-mesh, where plain PBEsol gives no gap, and its bands overlap by at least 3.95 eV. With Te 5p's potential cut off at any of 8 radii from 0.43 to 2.83 Å, there is no gap. With Nd 5d's potential cut off at any of 7 radii from 0.49 to 2.36 Å, there is no gap.", "With the correction, the projection is 72% Nd d and 27% Te p at the valence top, and 80% Te p and 14% Nd d at the conduction bottom.", "Band gap in r²SCAN+rVV10 itself, by our DFT code in the ground state: none, so it is a metal."]}, "run_times": {"this_calculation": ["VASP, PBEsol-1/2 ground state and band-edge search, with the coarser runs that choose the correction (6 atoms, 128 k-points): 5.2 min on 16 vCPUs (Intel Xeon)."]}}